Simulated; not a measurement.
{"formula": "Na2MgCdCl6", "space_group": "R3", "property": "relaxed structure and formation energy", "method": {"name": "r²SCAN", "program": "dft", "known_error": "On oxides and halides in our tests, it missed measured formation enthalpies by 0.07 eV per atom and volumes by 1% on average. Its competing phases and elements may have used any of our builds. Put on one zero, their energies agreed within 0.13 meV per atom in nine of ten, but about one magnetic run in fifty ended in another state."}, "notes": ["A learned potential took the relaxation's first steps, and DFT finished it. No distortion of lower symmetry was looked for, except any that an order of spins or orbitals brings, so the crystal may be unstable against one.", "The hull is built from a list of measured and predicted phases of these elements, in the same method. Most of those were relaxed by a learned potential and then loosely by DFT, which in a few left the potential's cell as it was.", "A label such as Na1 counts that element's sites, in the structure's order.", "The formation energy is relative to bcc Na, hcp Mg, hcp Cd and Cl₂ molecules.", "Our list of phases has no other structure of this formula, so none was compared.", "The gap of a halide in r²SCAN is typically 25 to 35% too narrow, by our tests."], "structure": {"cell": {"a": 6.752, "c": 17.767}, "sites": [["Na", "3a", 0, 0, 0], ["Na", "3a", 0, 0, 0.497], ["Mg", "3a", 0, 0, 0.7009], ["Cd", "3a", 0, 0, 0.2028], ["Cl", "9b", 0.0461, 0.7115, 0.7748], ["Cl", "9b", 0.0534, 0.3538, 0.2782]], "relaxed_in": "r²SCAN", "before_relaxation": {"source": "a calculated one from the Alexandria database", "space_group": "R3", "cell": {"a": 6.834, "c": 17.919}, "sites": [["Na", "3a", 0, 0, 0], ["Na", "3a", 0, 0, 0.4964], ["Mg", "3a", 0, 0, 0.7018], ["Cd", "3a", 0, 0, 0.2042], ["Cl", "9b", 0.0475, 0.7128, 0.7749], ["Cl", "9b", 0.0554, 0.3551, 0.2786]]}}, "values": {"formation_energy_eV_per_atom": -1.88, "energy_above_hull_meV_per_atom": 25, "cohesive_energy_eV_per_atom": 3.15, "band_gap_eV": 4.47, "gap_is_direct": false, "least_direct_gap_eV": 4.55, "density_g_per_cm3": 2.81, "volume_Å3_per_atom": 23.39, "magnetic_order": "none", "dimensions_of_bonding": 3, "is_polar": true, "nearest_neighbours_Å": {"Mg–Cl": 2.49, "Cd–Cl": 2.6, "Na–Cl": 2.73}, "neighbours": {"Na1": "6 Cl (3 at 2.73 and 3 at 2.85 Å) [NaCl₆ octahedron, angles 78 to 108°]", "Na2": "6 Cl (3 at 2.74 and 3 at 2.86 Å) [NaCl₆ octahedron, angles 75 to 108°]", "Mg": "6 Cl (3 at 2.49 and 3 at 2.56 Å) [MgCl₆ octahedron, angles 86 to 95°]", "Cd": "6 Cl (3 at 2.60 and 3 at 2.70 Å) [CdCl₆ octahedron, angles 85 to 96°]", "Cl1": "1 Mg at 2.49 Å, 1 Cd at 2.70 Å and 2 Na at 2.74 and 2.85 Å", "Cl2": "1 Mg at 2.56 Å, 1 Cd at 2.60 Å and 2 Na at 2.73 and 2.86 Å"}, "shortest_distances_of_other_pairs_Å": {"Na–Cd": 3.6, "Na–Mg": 3.62}, "lowest_mixture_of_other_formulas": [{"formula": "Na6CdCl8", "space_group": "Fm-3m", "share_of_atoms": 0.5, "formation_energy_eV_per_atom": -1.96, "structure_is_from": "the Materials Project"}, {"formula": "MgCl2", "space_group": "R-3m", "share_of_atoms": 0.3, "formation_energy_eV_per_atom": -2.164, "structure_is_from": "the Materials Project"}, {"formula": "CdCl2", "space_group": "R-3m", "share_of_atoms": 0.2, "formation_energy_eV_per_atom": -1.378, "structure_is_from": "the Materials Project"}], "energy_above_that_mixture_meV_per_atom": 25}, "notes_on_the_results": {"notes": ["Through its 6 Cl, Na1 shares a face with 1 Cd, edges with 3 Mg, and corners with 6 Na (Na–Cl–Na 121 to 124°) and 3 Cd. Through its 6 Cl, Na2 shares a face with 1 Mg, edges with 3 Cd, and corners with 6 Na (Na–Cl–Na 121 to 124°) and 3 Mg. Through its 6 Cl, Mg shares a face with 1 Na, edges with 3 Na, and corners with 3 Na and 6 Cd. Through its 6 Cl, Cd shares a face with 1 Na, edges with 3 Na, and corners with 3 Na and 6 Mg.", "No moments survive from a start with parallel spins.", "The band gap is indirect, from a point near k = (0.17, 0.17, 0.17) to Γ. The least direct gap lies at Γ. Here k is in the reciprocal axes of the conventional cell."]}, "run_times": {"relaxation_and_ground_state": ["The learned potential PET-MAD, first guess at the structure, which DFT may not use (10 atoms): 8 s on 4 vCPUs (AMD EPYC).", "r²SCAN single point, 2 runs (10 atoms): 19 s (50 k-points, spin-polarised) and 19 s (196 k-points) on 4 vCPUs (Intel Xeon).", "r²SCAN relaxation (10 atoms, 50 k-points, 4 steps): 17 s on 4 vCPUs (Intel Xeon).", "r²SCAN single point with band energies, 2 runs (10 atoms, 50 k-points): 13 s (bands at 18 k-points) and 25 s (bands at 41 k-points) on 4 vCPUs (Intel Xeon).", "Together these used 6.7 vCPU-minutes."]}}